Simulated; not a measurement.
{"reaction": "GeEt4 + H2O → GeEt3(OH) + C2H6", "what": "Exchange of Et in tetraethylgermane with H2O, in the gas", "ligands": {"Et": "ethyl", "OH": "hydroxo"}, "about": "Each species is calculated as one uncharged molecule in vacuum, in its lowest form found, whatever its form in a real solid, liquid or vapour. Molecules are chosen to fill series, and some have never been made.", "series": ["Exchange of Et in MEt4 with H2O, in the gas", "Exchange of X in GeX4 with H2O, in the gas", "Exchange of Et in GeEt4 with a co-reactant, in the gas"], "method": {"program": "The DFT code, in Gaussian basis sets, with all electrons and scalar relativity (X2C).", "structures": "Shapes, conformers and spins were searched with the learned potential OrbMol-v2. The lowest few of each spin were then relaxed in PBE0-D3(BJ), which also gave the harmonic vibrations. That used x2c-TZVPPall on C and H, and the energies' basis on other atoms.", "energies": "Single points on those structures, each with a search for lower electronic states, in x2c-TZVPPall (quadruple zeta from K on) with added diffuse functions, and with no counterpoise correction. Open shells are unrestricted, and so is a singlet where that lowers it. Each species has the spin that is lowest in ωB97M-V, which is the main method. ωB97M(2) is a double hybrid.", "CCSD(T)": "On restricted Hartree–Fock orbitals, in x2c-TZVPPall, plus MP2's change on going to x2c-QZVPPall with added diffuse functions. Hf to Hg instead have cc-pwCVTZ-PP and cc-pwCVQZ-PP, with core potentials. The valence is correlated, with any shells just under it, and the rest is frozen. It isn't extrapolated to a complete basis.", "thermal_terms": "An ideal gas at 1 bar, of rigid rotors with PBE0-D3(BJ)'s unscaled harmonic vibrations. The entropy of modes under about 100 cm⁻¹ is damped by Grimme's formula. Only one conformer counts, so entropies and free energies of floppy molecules are rough. All the methods share these terms, and the spin–orbit shift.", "charges_and_bond_orders": "Intrinsic charges and spin populations come from the DFT code's own form of intrinsic atomic orbitals, and bond orders are Wiberg–Mayer indices in similar orbitals.", "spin_orbit_coupling": "Only degenerate radicals' first-order lowering is counted, from their PBE0 orbitals, or for a free atom from the DFT code's built-in PBE atom."}, "check_against_measurements": "This reaction counts as unchecked, as the check had too few cases like it. On 30 measured exchange enthalpies (nearly all the mean, per ligand, of replacing all of a centre's halides, methyls or hydrides with HF or water), ωB97M-V is off by a mean of 5 kJ/mol (11%), and passes the marks that were set beforehand.", "check_of_the_search": "Of 139 random reactions that were searched again, with 2.5 times the effort and other random starts, 0 of 263 species and 2 of 32 saddles came out over 4 kJ/mol lower. The largest fall in a barrier was 41 kJ/mol (13%). The reaction enthalpies moved by a mean of 0.1 kJ/mol (0.04%). That leaves out 1 whose repeat hadn't ended.", "products_less_reactants": {"enthalpy_at_298_K_kJ_per_mol": {"ωB97M-V": -52.0, "PBE0-D3(BJ)": -48.0, "r²SCAN-D4": -58.1, "ωB97M(2)": -53.6, "CCSD(T)": -49.1}, "agreement": "The 5 values agree on its sign. They span 10 kJ/mol, or 19% of ωB97M-V's.", "its_parts_kJ_per_mol": {"ωB97M-V electronic energy": -53.1, "spin–orbit shift": 0.0, "PBE0-D3(BJ) zero-point energy": 3.6, "heating to 298 K": -2.5}, "PBE0-D3(BJ)_entropy_at_298_K_J_per_mol_K": 26, "ωB97M-V_Gibbs_energy_at_1_bar_kJ_per_mol": {"298 K": -60, "500 K": -66, "700 K": -71}, "D3(BJ)_dispersion's_part_of_PBE0's_value_kJ_per_mol": 9.3}, "barrier": {"path": "One step, in the reactant's spin, in which one molecule of the co-reactant binds to the centre, and passes a hydrogen to the leaving ligand's donor atom. No other mechanism was searched, and one may be faster. Any complex of the two reactants isn't calculated here. Where a Lewis acid meets a base such as NH3 or H2O, the barrier from their complex can be higher by 100 kJ/mol or more.", "search": "It's the lowest found in 40 tries with the learned potential OrbMol-v2, refined in PBE0-D3(BJ). Only the potential's own saddle, which lies close by, was followed downhill to both sides.", "check_against_measurements": "This kind of step is unchecked, as the check had no such case. A check on 9 measured activation energies (of β-hydride elimination from alkyls of B, Al and Ga, and of the decay of SiH4, Si2H6 and GeH4) missed its marks, as only 5 gave a saddle in PBE0. With ωB97M-V added for such saddles, 9 of the same cases give one, and ωB97M-V is off by a mean of 10 kJ/mol (6.3%), and most on Si2H6, whose saddle lies under its products. Its changes between like molecules are 83% off, and too few are clear for a verdict.", "from_the_separate_reactants_to_the_saddle_without_tunnelling": {"enthalpy_at_298_K_kJ_per_mol": {"ωB97M-V": 207.6, "PBE0-D3(BJ)": 199.7, "r²SCAN-D4": 186.9, "ωB97M(2)": 214.0, "CCSD(T)": 218.7}, "agreement": "The 5 values agree on its sign. They span 32 kJ/mol, or 15% of ωB97M-V's.", "its_parts_kJ_per_mol": {"ωB97M-V electronic energy": 217.2, "spin–orbit shift": 0.0, "PBE0-D3(BJ) zero-point energy": -3.6, "heating to 298 K": -6.0}, "PBE0-D3(BJ)_entropy_at_298_K_J_per_mol_K": -150, "ωB97M-V_Gibbs_energy_at_1_bar_kJ_per_mol": {"298 K": 252, "500 K": 281, "700 K": 309}, "D3(BJ)_dispersion's_part_of_PBE0's_value_kJ_per_mol": -11.0}, "saddle_in_PBE0-D3(BJ)": {"imaginary_wavenumber_cm⁻¹": 1393, "breaking": [{"bond": "O–H", "length_Å": 1.217, "order": 0.38}, {"bond": "Ge–C", "length_Å": 2.464, "order": 0.33}], "forming": [{"bond": "C–H", "length_Å": 1.387, "order": 0.4}, {"bond": "Ge–O", "length_Å": 2.14, "order": 0.34}], "moving_hydrogen's_intrinsic_charge_e": 0.3, "centre's_intrinsic_charge_e": 1.09, "atoms_Å": "Ge 0.000 0.000 0.000; C -1.323 -0.677 2.824; C -0.865 0.638 2.217; H -0.495 -1.193 3.315; H -2.107 -0.536 3.574; H -1.724 -1.362 2.073; H -0.512 1.300 3.022; H -1.685 1.184 1.754; C -2.390 1.516 -0.865; C -1.908 0.110 -0.547; H -3.429 1.517 -1.205; H -2.337 2.171 0.007; H -1.792 1.981 -1.652; H -2.533 -0.357 0.214; H -1.976 -0.523 -1.438; C -0.357 -2.872 -0.490; C 0.551 -1.861 0.191; H 0.014 -3.891 -0.356; H -1.371 -2.840 -0.086; H -0.434 -2.695 -1.566; H 1.570 -1.906 -0.202; H 0.632 -2.064 1.260; C 0.542 0.474 -2.827; C 0.940 0.963 -1.440; H -0.518 0.636 -3.030; H 0.737 -0.594 -2.946; H 1.104 0.993 -3.608; H 2.006 0.810 -1.266; H 0.750 2.035 -1.340; O 1.572 0.589 1.328; H 0.458 0.698 1.807; H 1.952 1.451 1.139"}}, "rates": {"method": "Transition-state theory for this one path, with no tunnelling or recrossing, for a free precursor molecule in 100 Pa of the co-reactant. It's capped where the step or its reverse would outrun the collisions of hard spheres 5 Å across. Where the two bind by over about 90 kJ/mol, most of the precursor can be held as their complex, and reacts more slowly than this. It's the forward rate alone, in the high-pressure limit, so a small molecule at a reactor's pressure can be far slower, and a surface far faster. The rates aren't checked against measurements, and an error of 10 kJ/mol changes one 8-fold at 300 °C. The methods share their entropies, whose error can be tenfold too, and isn't in the spread.", "200 °C": {"log10_of_the_rate_per_s": {"ωB97M-V": -20.7, "PBE0-D3(BJ)": -19.8, "r²SCAN-D4": -18.4, "ωB97M(2)": -21.4, "CCSD(T)": -21.9}, "spread_across_methods_in_powers_of_ten": 3.5, "in_ωB97M-V": {"set_by": "the saddle", "ΔH_kJ_per_mol": 208, "log10_of_the_prefactor_of_exp(−ΔH/RT)_per_s": 2.3}}, "300 °C": {"log10_of_the_rate_per_s": {"ωB97M-V": -16.5, "PBE0-D3(BJ)": -15.8, "r²SCAN-D4": -14.6, "ωB97M(2)": -17.1, "CCSD(T)": -17.5}, "spread_across_methods_in_powers_of_ten": 2.9, "in_ωB97M-V": {"set_by": "the saddle", "ΔH_kJ_per_mol": 209, "log10_of_the_prefactor_of_exp(−ΔH/RT)_per_s": 2.5}}, "400 °C": {"log10_of_the_rate_per_s": {"ωB97M-V": -13.6, "PBE0-D3(BJ)": -12.9, "r²SCAN-D4": -12.0, "ωB97M(2)": -14.1, "CCSD(T)": -14.4}, "spread_across_methods_in_powers_of_ten": 2.5, "in_ωB97M-V": {"set_by": "the saddle", "ΔH_kJ_per_mol": 210, "log10_of_the_prefactor_of_exp(−ΔH/RT)_per_s": 2.7}}}, "species": [{"species": "GeEt4", "name": "tetraethylgermane", "formula": "C8H20Ge", "spin": "singlet", "starts_relaxed": {"by the learned potential": 36, "by DFT, until clearly higher": 3}, "in_PBE0-D3(BJ)": {"bonds_to_the_centre": [{"ligand": "Et", "count": 4, "distances_Å": {"Ge–C": 1.962}, "bond_order": 0.89, "relaxed_force_constant_N_per_m": 245, "ligand's_intrinsic_charge_e": -0.24}], "angles_degrees": {"C–Ge–C": [109, 110]}, "centre's_charge_e": {"intrinsic": 0.96, "Bader": 1.56}, "dipole_moment_D": 0.0, "highest_filled_level_eV": -7.4, "orbital_gap_eV": 7.16, "zero_point_energy_kJ_per_mol": 687.2, "entropy_at_298_K_J_per_mol_K": 489, "strongest_harmonic_infrared_bands_[cm⁻¹,km/mol]": [[703, 79], [1043, 58], [3035, 162], [3100, 143], [3113, 150]], "atoms_Å": "Ge 0.000 0.000 0.000; C 0.720 1.466 2.426; C 1.094 0.235 1.613; H -0.319 1.422 2.764; H 0.830 2.382 1.840; H 1.346 1.573 3.316; H 0.997 -0.670 2.218; H 2.141 0.281 1.302; C -2.199 -1.239 1.477; C -1.894 -0.111 0.501; H -1.641 -1.123 2.410; H -3.260 -1.278 1.737; H -1.931 -2.213 1.061; H -2.478 -0.228 -0.416; H -2.185 0.854 0.925; C 1.685 1.682 -1.697; C 0.254 1.528 -1.205; H 2.016 0.797 -2.248; H 1.798 2.540 -2.365; H 2.382 1.823 -0.867; H -0.071 2.429 -0.677; H -0.433 1.407 -2.047; C -0.207 -1.910 -2.205; C 0.546 -1.652 -0.908; H -1.284 -1.992 -2.034; H -0.057 -1.101 -2.923; H 0.115 -2.836 -2.687; H 0.406 -2.481 -0.209; H 1.622 -1.591 -1.094"}}, {"species": "H2O", "name": "water", "formula": "H2O", "smiles": "O", "spin": "singlet"}, {"species": "GeEt3(OH)", "name": "triethyl(hydroxy)germane", "formula": "C6H16GeO", "spin": "singlet", "starts_relaxed": {"by the learned potential": 32, "by DFT, until clearly higher": 3}, "in_PBE0-D3(BJ)": {"bonds_to_the_centre": [{"ligand": "Et", "count": 3, "distances_Å": {"Ge–C": 1.954}, "bond_order": 0.86, "relaxed_force_constant_N_per_m": 248, "ligand's_intrinsic_charge_e": -0.25}, {"ligand": "OH", "count": 1, "distances_Å": {"Ge–O": 1.798}, "bond_order": 0.78, "relaxed_force_constant_N_per_m": 344, "ligand's_intrinsic_charge_e": -0.45}], "angles_degrees": {"C–Ge–C": [111, 112, 113], "C–Ge–O": [103, 108, 109]}, "centre's_charge_e": {"intrinsic": 1.18, "Bader": 1.78}, "dipole_moment_D": 1.78, "highest_filled_level_eV": -7.29, "orbital_gap_eV": 7.0, "zero_point_energy_kJ_per_mol": 551.3, "entropy_at_298_K_J_per_mol_K": 477, "strongest_harmonic_infrared_bands_[cm⁻¹,km/mol]": [[665, 102], [888, 96], [3039, 105], [3106, 98], [3116, 64]], "atoms_Å": "Ge 0.000 0.000 0.000; C -1.440 -1.206 2.223; C -1.174 0.136 1.557; H -2.115 -1.108 3.077; H -1.900 -1.911 1.527; H -0.518 -1.663 2.590; H -2.106 0.594 1.218; H -0.720 0.838 2.263; C 1.297 1.628 -2.019; C 0.309 1.716 -0.864; H 1.423 2.593 -2.516; H 0.960 0.910 -2.769; H 2.284 1.307 -1.679; H -0.662 2.078 -1.210; H 0.654 2.425 -0.106; C 2.482 -0.141 1.491; C 1.669 -0.911 0.459; H 1.928 -0.010 2.424; H 3.415 -0.653 1.738; H 2.745 0.857 1.130; H 1.427 -1.912 0.827; H 2.236 -1.047 -0.465; O -0.844 -0.958 -1.266; H -0.796 -1.901 -1.115"}}, {"species": "C2H6", "name": "ethane", "formula": "C2H6", "smiles": "CC", "spin": "singlet"}], "run_times": ["search over shapes, conformers and spins, with the learned potential OrbMol-v2, 4 runs (3 to 29 atoms): 12 to 285 s each on 4 vCPUs (AMD EPYC, Intel Xeon).", "PBE0-D3(BJ) relaxations and vibrations, in the DFT code (29 atoms): 250 s on 16 vCPUs (AMD EPYC).", "single points in four functionals, with PBE0's charges and bond orders, in the DFT code, 2 runs (29 to 32 atoms): 105 to 165 s each on 16 vCPUs (AMD EPYC).", "PBE0-D3(BJ) relaxations and vibrations, in the DFT code, 2 runs (3 to 8 atoms): 7 to 12 s each on 4 vCPUs (AMD EPYC).", "single points in four functionals, with PBE0's charges and bond orders, in the DFT code, 2 runs (3 to 8 atoms): 13 to 19 s each on 4 vCPUs (AMD EPYC).", "PBE0-D3(BJ) relaxations and vibrations, in the DFT code (24 atoms): 360 s on 8 vCPUs (AMD EPYC).", "single points in four functionals, with PBE0's charges and bond orders, in the DFT code (24 atoms): 170 s on 8 vCPUs (AMD EPYC).", "CCSD(T) in a triple-zeta basis, and MP2 in a quadruple-zeta one, in the DFT code (29 atoms): 32 s on one H100.", "CCSD(T) in a triple-zeta basis, and MP2 in a quadruple-zeta one, in the DFT code, 2 runs (3 to 8 atoms): 3 to 8 s each on 4 vCPUs (AMD EPYC).", "CCSD(T) in a triple-zeta basis, and MP2 in a quadruple-zeta one, in the DFT code (24 atoms): 517 s on 32 vCPUs (AMD EPYC).", "search for the saddle point, with the learned potential OrbMol-v2 (32 atoms): 1,316 s on 4 vCPUs (AMD EPYC).", "PBE0-D3(BJ) saddle search and vibrations, in the DFT code (32 atoms): 171 s on 16 vCPUs (AMD EPYC).", "CCSD(T) in a triple-zeta basis, and MP2 in a quadruple-zeta one, in the DFT code (32 atoms): 47 s on one H200."]}